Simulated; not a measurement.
{"formula": "Na3Cr(CO3)(PO4)", "space_group": "P2_1/m", "property": "relaxed structure and formation energy", "method": {"name": "r²SCAN+U (U = 1 eV on Cr)", "program": "dft", "known_error": "On oxides and halides with a U in our tests, it missed measured formation enthalpies by 0.03 eV per atom and volumes by 1% on average. Its competing phases and elements may have used any of our builds. Put on one zero, their energies agreed within 0.13 meV per atom in nine of ten, but about one magnetic run in fifty ended in another state."}, "notes": ["A learned potential took the relaxation's first steps, and DFT finished it. No distortion of lower symmetry was looked for, except any that an order of spins or orbitals brings, so the crystal may be unstable against one.", "The hull is built from a list of measured and predicted phases of these elements, in the same method. Most of those were relaxed by a learned potential and then loosely by DFT, which in a few left the potential's cell as it was.", "The energies of the metals with a U, and of O₂, F₂ and Cl₂, each have a shift that is fitted to measured formation enthalpies.", "A label such as Na1 counts that element's sites, in the structure's order.", "The formation energy is relative to bcc Na, Cr's fitted energy, graphite, black P (measured enthalpies usually start from red P or else from white P, which lies higher) and O₂'s fitted energy.", "The relaxed crystal is itself among the listed phases, one from the Materials Project.", "Its gap is called direct or indirect in the zone of the magnetic cell, which is twice as large as the crystal's primitive cell and folds its bands.", "In our tests on oxides, the gap in r²SCAN with a U missed measured ones by 0.5 eV on average, and was about as often too wide as too narrow.", "r²SCAN+U can choose the wrong magnetic order, or give one to a crystal that really has none."], "caution": "Some of these results are doubtful; see the notes after them.", "values": {"formation_energy_eV_per_atom": -2.201, "energy_above_hull_meV_per_atom": 56, "band_gap_eV": 2.45, "gap_is_direct": false, "least_direct_gap_eV": 2.47, "density_g_per_cm3": 2.98, "volume_Å3_per_atom": 11.83, "magnetic_order": "antiferromagnetic", "kind_of_order_is_decided_in_this_method": true, "net_moment_μB_per_formula_unit": 0.0, "dimensions_of_bonding": 3, "is_polar": false, "nearest_neighbours_Å": {"C–O": 1.28, "P–O": 1.52, "Cr–O": 2.04, "Na–O": 2.26}, "neighbours": {"Na1": "6 O at 2.31 to 2.80 Å", "Na2": "7 O at 2.26 to 2.78 Å [distorted NaO₇ pentagonal bipyramid]", "Cr": "6 O (5 at 2.04 to 2.32 and 1 at 2.70 Å) [1 more O at 3.04 Å]", "C": "3 O (2 at 1.28 and 1 at 1.30 Å)", "P": "4 O (1 at 1.52, 2 at 1.55 and 1 at 1.56 Å)", "O1": "1 P at 1.52 Å, 2 Na at 2.26 Å and 1 Cr at 2.32 Å", "O2": "1 C at 1.28 Å, 3 Na (1 at 2.31 and 2 at 2.45 Å) and 1 Cr at 2.70 Å", "O3": "1 P at 1.56 Å, 1 Cr at 2.04 Å (P–O–Cr 118°) and 2 Na at 2.41 Å", "O4": "1 C at 1.28 Å and 4 Na (2 at 2.28, 1 at 2.38 and 1 at 2.80 Å)", "O5": "1 C at 1.30 Å, 1 Cr at 2.09 Å (C–O–Cr 107°) and 3 Na (1 at 2.58 and 2 at 2.63 Å)", "O6": "1 P at 1.55 Å, 1 Cr at 2.06 Å (P–O–Cr 135°) and 3 Na (1 at 2.45, 1 at 2.60 and 1 at 2.78 Å)"}, "shortest_distances_of_other_pairs_Å": {"Cr–C": 2.76, "Na–C": 2.88, "Na–P": 3.01, "Na–Cr": 3.08, "Na–Na": 3.26}, "lowest_mixture_of_other_formulas": [{"formula": "Na3Cr(PO4)2", "space_group": "C2/m", "share_of_atoms": 0.538, "formation_energy_eV_per_atom": -2.515, "structure_is_by_analogy": true}, {"formula": "Na2CO3", "space_group": "C2/m", "share_of_atoms": 0.346, "formation_energy_eV_per_atom": -1.949, "structure_is_from": "the Materials Project"}, {"formula": "Cr2O3", "space_group": "R-3c", "share_of_atoms": 0.096, "formation_energy_eV_per_atom": -2.375, "structure_is_from": "the Materials Project"}, {"formula": "C", "share_of_atoms": 0.019}], "energy_above_that_mixture_meV_per_atom": 56}, "structure": {"cell": {"a": 5.183, "b": 6.545, "c": 9.072, "beta": 91.12}, "sites": [["Na", "2e", 0.2164, 0.25, 0.09], ["Na", "4f", 0.248, 0.499, 0.7399], ["Cr", "2e", 0.7687, 0.25, 0.6443], ["C", "2e", 0.7168, 0.25, 0.9465], ["P", "2e", 0.316, 0.25, 0.4179], ["O", "2e", 0.1939, 0.25, 0.5691], ["O", "2e", 0.4881, 0.25, 0.8913], ["O", "2e", 0.6151, 0.25, 0.4359], ["O", "2e", 0.7572, 0.25, 0.0866], ["O", "2e", 0.9147, 0.25, 0.8601], ["O", "4f", 0.2361, 0.0621, 0.3236]], "relaxed_in": "r²SCAN+U (U = 1 eV on Cr)", "before_relaxation": {"source": "a calculated one from the Materials Project", "space_group": "P2_1/m", "cell": {"a": 5.296, "b": 6.672, "c": 9.161, "beta": 91.5}, "sites": [["Na", "2e", 0.2174, 0.25, 0.0865], ["Na", "4f", 0.2472, 0.5023, 0.7373], ["Cr", "2e", 0.7684, 0.25, 0.6445], ["C", "2e", 0.7178, 0.25, 0.9461], ["P", "2e", 0.311, 0.25, 0.4176], ["O", "2e", 0.1917, 0.25, 0.5689], ["O", "2e", 0.4931, 0.25, 0.8874], ["O", "2e", 0.6066, 0.25, 0.436], ["O", "2e", 0.7536, 0.25, 0.0865], ["O", "2e", 0.9161, 0.25, 0.8625], ["O", "4f", 0.2311, 0.0637, 0.3238]]}}, "notes_on_the_results": {"notes": ["Through its 6 O, Na1 shares edges with 6 Na, 2 C and 1 P, and corners with 2 Na (Na–O–Na 179°) and 4 Cr. Through its 7 O, Na2 shares faces with 1 Na and 1 Cr, edges with 4 Na, 1 Cr and 1 P, and corners with 2 Na, 1 Cr, 3 C and 2 P. Through its 6 O, Cr shares faces with 2 Na, edges with 2 Na and 1 C, and corners with 6 Na and 4 P. Through its 3 O, C shares edges with 2 Na and 1 Cr, and corners with 6 Na. Through its 4 O, P shares edges with 3 Na, and corners with 4 Na and 4 Cr.", "Learned potentials relaxed some other structures of this formula and put them higher, and DFT didn't calculate them, so one may still be lower. The nearest is in space group P2_1, and is estimated to lie about 25 meV per atom higher.", "Occupations of the d shells' natural orbitals, out of 1 for each spin, with U = 1 eV on Cr: Cr, majority 0.99 × 2, 0.98, 0.95, 0.22 and minority 0.16, 0.08, 0.05, 0.04, 0.03.", "The electrons with a U may settle in several states, and this is the lowest that a search found in this cell."]}, "run_times": {"relaxation_and_ground_state": ["The learned potential PET-OMat, first guess at the structure, which DFT may not use (26 atoms): 12 s on 4 vCPUs (AMD EPYC).", "r²SCAN+U single point, 18 runs (spin-polarised): from 9 s (26 atoms, 36 k-points) to 96 s (52 atoms, 60 k-points) on 16 vCPUs, summing to 6.9 min.", "r²SCAN+U single point (26 atoms, 32 k-points, spin-polarised, light settings): 34 s on 4 vCPUs (Intel Xeon).", "r²SCAN+U search for the lowest filling of the orbitals (26 atoms, 12 k-points, spin-polarised, light settings): 58 s on 4 vCPUs (Intel Xeon).", "r²SCAN+U search for the lowest filling of the orbitals (52 atoms, 8 k-points, spin-polarised, light settings): 13 s on 16 vCPUs (AMD EPYC).", "r²SCAN+U relaxation (26 atoms, 36 k-points, spin-polarised, 7 steps): 34 s on 16 vCPUs (Intel Xeon).", "r²SCAN+U single point with band energies, 2 runs (52 atoms, 60 k-points, spin-polarised): 91 s (bands at 51 k-points) and 3.1 min (bands at 81 k-points) on 16 vCPUs (Intel Xeon).", "Together these used 3.4 vCPU-hours."]}}